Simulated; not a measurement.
{"formula": "Cu2Si2AsP3", "space_group": "C2", "property": "Bader charges", "method": {"name": "r²SCAN, with Bader's analysis of the density", "program": "our DFT code", "known_error": "In our tests on over 100 crystals, our DFT code's and VASP's mean charges of an element differed by 0.01 e in the median, and by about 0.3 e at most, in perchlorates, where our DFT code's match a calculation with all the electrons."}, "notes": ["A Bader charge is not an oxidation state: in a salt it's usually smaller, and in an alloy it also counts how the atoms share the space.", "Our own script averages the atoms' charges, and gives any maximum of the density on a bond between two like atoms of a non-metal or metalloid to those atoms.", "Electrons between the atoms, as in an electride, count as an atom's unless the density has a maximum there."], "values": {"mean_charges_e": {"Cu": 0.29, "Si": 1.8, "As": -0.68, "P": -1.17}, "mean_basin_volumes_Å3": {"Cu": 14.1, "Si": 10.4, "As": 24.8, "P": 24.1}}, "structure": {"cell": {"a": 11.664, "b": 5.186, "c": 5.449, "beta": 117.41}, "sites": [["Cu", "4c", 0.1345, 0, 0.8729], ["Si", "4c", 0.1252, 0.4818, 0.3816], ["As", "2a", 0, 0.7518, 0], ["P", "2b", 0, 0.2301, 0.5], ["P", "4c", 0.2494, 0.2357, 0.2558]], "relaxed_in": "r²SCAN", "starting_structure": "a calculated one from the Open Quantum Materials Database"}, "ground_state": {"method": "r²SCAN", "program": "our DFT code", "energy_above_hull_meV_per_atom": 67, "magnetic_order": "none"}, "run_times": {"this_property": ["Our DFT code, r²SCAN single point with Bader charges (8 atoms, 600 k-points): 15 s on 16 vCPUs (AMD EPYC)."]}}